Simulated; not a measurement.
{"formula": "Rh5IrS8", "space_group": "F-43m", "property": "electric field gradients and quadrupole couplings", "method": {"name": "r²SCAN", "program": "dft", "known_error": "In our tests on 74 crystals, 83 quadrupole couplings of various elements lay typically 10% from the measured ones, and within 25% four times in five, though small ones can be far off."}, "notes": ["The gradients are for atoms at rest. Vzz is the tensor's principal value of largest size. A coupling is the size of eQVzz/h, for the isotope's tabulated quadrupole moment Q (Stone, IAEA, INDC(NDS)-0833, 2021). A site's number counts its element's sites in the structure's order.", "Spin–orbit coupling is left out, which can move the gradients at and beside Ir. In our tests it moved some heavy elements' by next to nothing, and Bi's in Bi₂Se₃ by over half."], "caution": "Some of these results are doubtful; see the notes after them.", "structure": {"cell": {"a": 9.799}, "sites": [["Rh", "4a", 0, 0, 0], ["Rh", "16e", 0.6252, 0.6252, 0.6252], ["Ir", "4c", 0.25, 0.25, 0.25], ["S", "16e", 0.3823, 0.3823, 0.3823], ["S", "16e", 0.8668, 0.8668, 0.8668]], "relaxed_in": "r²SCAN", "starting_structure": "a calculated one from the Alexandria database"}, "values": {"sites": {"Rh1": {"Vzz_1e21_V_per_m2": 0.0}, "Rh2": {"Vzz_1e21_V_per_m2": -2.76, "asymmetry": 0.0}, "Ir": {"Vzz_1e21_V_per_m2": 0.0}, "S1": {"Vzz_1e21_V_per_m2": 3.65, "asymmetry": 0.0, "Vzz_axis": "along ⟨111⟩ (towards a neighbouring Ir)", "isotope": "33S", "quadrupole_coupling_size_MHz": 6.13, "highest_NQR_line_MHz": 3.06}, "S2": {"Vzz_1e21_V_per_m2": 2.17, "asymmetry": 0.0, "Vzz_axis": "along ⟨111⟩ (towards a neighbouring Rh)", "isotope": "33S", "quadrupole_coupling_size_MHz": 3.64, "highest_NQR_line_MHz": 1.82}}}, "ground_state": {"method": "r²SCAN", "program": "dft", "energy_above_hull_meV_per_atom": 85, "magnetic_order": "none"}, "notes_on_the_results": {"notes": ["By Löwdin's projections, S1's p orbital along the axis of Vzz holds 1.39 electrons, and the two across it 1.49 each on average; S2's p orbital along the axis of Vzz holds 1.42 electrons, and the two across it 1.48 each on average. These counts move charge from anions to cations, so they compare only between sites with like neighbours, and to about 0.03 electron. In our tests an imbalance of under 0.2 electron followed the gradient poorly.", "At Rh2, a coarser mesh of k-points may change the gradient by up to a quarter, or by 0.04 × 10²¹ V/m² where it is small."]}, "run_times": {"this_property": ["r²SCAN single point with electric field gradients, 2 runs (14 atoms): 28 s (7×7×7 k-mesh) and 42 s (9×9×9 k-mesh) on 4 vCPUs (Intel Xeon).", "r²SCAN single point (14 atoms, 7×7×7 k-mesh): 40 s on 4 vCPUs (Intel Xeon).", "Together these used 7.3 vCPU-minutes."]}}